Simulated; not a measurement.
{"formula": "(NH4)4Rh(NO3)Cl6", "space_group": "R32", "property": "orbital make-up of the electronic states", "method": {"name": "r²SCAN+rVV10, with Löwdin's projections of the states", "program": "our DFT code", "known_error": "In our tests on 61 crystals, our DFT code and VASP agreed within 0.05 eV on a centre and 1 point on a share nine times in ten, but another choice of orbitals often changes a share by 10 to 60% of itself, and typically moves a centre by 0.1 eV, or by 0.3 for an early metal's d and 0.7 for a metal's p."}, "notes": ["Our DFT code projects the states on free atoms' orbitals, made orthogonal by Löwdin's method, and our own script averages over energy, so counts and shares are approximate.", "A shell's centre is the mean energy of the middle 80% of its filled states, over all its element's atoms, and its marks are the means around their 10% and 90% points. Its count includes its share of the bonds, so a formally empty shell has one too.", "What a shell has below the lowest energy that is counted, as in the 2s bands of N, O and F, is left out, so its count can be short.", "Energies are from the valence-band top, and states are counted down to −12 eV. A shell may have gaps between its marks, so its centre is a mean and needn't be a level. Weight in a distant band can pull a mark far out, and the centre too.", "The shares of the highest filled and the lowest empty state are means over any states that are degenerate with them. Those within 0.3 eV can differ, since a flatter band nearby can outweigh that state.", "The rest of the states lies in shells that aren't named, such as most elements' outer s, or in no orbital, as between the atoms. Most metals' empty p shells aren't projected on, so their neighbours' counts and shares take in part of that weight.", "The remaining notes are on the crystal's structure and ground state.", "In a crystal of molecules, the gap in r²SCAN+rVV10 was typically 35 to 45% narrower than by G₀W₀ in our tests."], "values": {"filled_shells": {"Rh 4d": {"electrons_per_atom": 7.6, "centre_eV": -1.89, "lower_mark_eV": -4.1, "upper_mark_eV": -0.1}, "O 2p": {"electrons_per_atom": 4.5, "centre_eV": -4.16, "lower_mark_eV": -9.5, "upper_mark_eV": -1.5}, "N 2p": {"electrons_per_atom": 3.7, "centre_eV": -8.33, "lower_mark_eV": -9.1, "upper_mark_eV": -7.5}, "H 1s": {"electrons_per_atom": 0.5, "centre_eV": -8.34, "lower_mark_eV": -9.0, "upper_mark_eV": -7.4}, "Cl 3p": {"electrons_per_atom": 5.5, "centre_eV": -2.28, "lower_mark_eV": -4.0, "upper_mark_eV": -0.9}}, "shares_within_0.3_eV_of_the_valence_band_top_percent": {"Rh 4d": 62, "Cl 3p": 35, "H 1s": 1, "N 2p": 1, "the rest": 1}, "shares_within_0.3_eV_of_the_conduction_band_bottom_percent": {"Rh 4d": 52, "Cl 3p": 39, "H 1s": 1, "the rest": 7}, "shares_of_the_highest_filled_state_percent": {"Rh 4d": 61, "Cl 3p": 37, "N 2p": 1, "the rest": 1}, "shares_of_the_lowest_empty_state_percent": {"Rh 4d": 53, "Cl 3p": 37, "H 1s": 1, "O 2p": 1, "the rest": 8}}, "structure": {"cell": {"a": 6.821, "c": 24.566}, "sites": [["Rh", "3a", 0, 0, 0], ["O", "9e", 0.8163, 0, 0.5], ["N", "3b", 0, 0, 0.5], ["N", "6c", 0, 0, 0.1674], ["N", "6c", 0, 0, 0.379], ["H", "6c", 0, 0, 0.1256], ["H", "6c", 0, 0, 0.3372], ["H", "18f", 0.0015, 0.1445, 0.3916], ["H", "18f", 0.091, 0.1646, 0.1805], ["Cl", "18f", 0.0132, 0.4995, 0.6094]], "relaxed_in": "r²SCAN+rVV10", "starting_structure": "a measured one from the Crystallography Open Database"}, "ground_state": {"method": "r²SCAN+rVV10", "program": "our DFT code", "energy_above_hull_meV_per_atom": 97, "magnetic_order": "none"}, "run_times": {"this_property": ["Our DFT code, r²SCAN+rVV10 single point with density of states (31 atoms, 5×5×5 k-mesh, 10×10×10 k-mesh for the density of states): 98 s on 16 vCPUs (Intel Xeon)."]}}